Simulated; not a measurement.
{"formula": "Bi4CrS7", "space_group": "C2/m", "property": "band gap", "method": {"name": "HSE06, without phonons or spin–orbit coupling", "program": "dft", "known_error": "In our tests on 44 magnetic insulators of 3d metals, HSE06 missed the measured gap, mostly an edge of absorption, by 0.7 eV on average, and was usually too wide."}, "notes": ["Spin–orbit coupling, which is left out, may narrow or close this gap.", "In our tests on 266 insulators with bismuth, it took 0.45 eV off the gap in the median, and up to 1.7.", "HSE06 can open a false gap in a magnetic chalcogenide, pnictide or intermetallic compound of V, Cr, Fe, Co or Ni that is really a metal, or make a real gap far too wide: in one of our tests three times the measured one.", "HSE06 with spin–orbit coupling isn't set up here for magnets.", "Coordinates of k are in the reciprocal axes of the conventional cell.", "The remaining notes are on the crystal's structure and ground state.", "r²SCAN can give a metal moments that are too large, or that the real one lacks, and can choose the wrong order."], "caution": "The crystal's structure or ground state is in some doubt; see the notes after the results.", "structure": {"cell": {"a": 12.795, "b": 3.982, "c": 11.932, "beta": 104.35}, "sites": [["Bi", "4i", 0.1202, 0, 0.4232], ["Bi", "4i", 0.3169, 0, 0.1583], ["Cr", "2a", 0, 0, 0], ["S", "2d", 0, 0.5, 0.5], ["S", "4i", 0.0323, 0, 0.8092], ["S", "4i", 0.2537, 0, 0.6394], ["S", "4i", 0.3548, 0, 0.9523]], "relaxed_in": "r²SCAN", "starting_structure": "a guess, made by putting other elements into another crystal's structure, and relaxing or resizing it with learned potentials"}, "values": {"band_gap_eV": 0.76, "gap_type": "direct", "valence_top_at": "zone-boundary point k = (1, 0, 0)", "conduction_bottom_at": "zone-boundary point k = (1, 0, 0)", "least_direct_gap_eV": 0.76, "band_gap_with_spin_orbit_eV": null}, "ground_state": {"method": "r²SCAN", "program": "dft", "energy_above_hull_meV_per_atom": 55, "band_gap_eV": 0.0, "band_gap_with_spin_orbit_eV": 0.0, "magnetic_order": "ferromagnetic", "kind_of_order_is_decided_in_this_method": false}, "notes_on_the_results": {"notes": ["Both edges belong to the majority spin.", "The valence bands are as high at the zone-boundary point k = (1, 0, −0.5), to within 0.01 eV.", "The structure was relaxed as a metal's, since r²SCAN leaves it no gap.", "The remaining notes are on the crystal's structure and ground state.", "The magnetic order is undecided, since the lowest states are too close to rank with confidence.", "The ground state's bands, in r²SCAN, touch or overlap only slightly, and that functional can close a real gap.", "Spin–orbit coupling takes the ground state's density of states at the Fermi level from 0.03 to 0.10 per eV per atom."]}, "run_times": {"this_property": ["HSE06 single point with band energies, 2 runs (12 atoms, 81 k-points, spin-polarised): 1.9 min (bands at 8 k-points) and 2.1 min (bands at 5 k-points) on 16 vCPUs (AMD EPYC).", "PBEsol+U single point, 2 runs (12 atoms, 15 k-points, spin-polarised): 9 to 10 s each on 4 vCPUs (AMD EPYC).", "PBEsol+U search for the lowest filling of the orbitals (12 atoms, 15 k-points, spin-polarised, light settings): 25 s on 4 vCPUs (AMD EPYC).", "HSE06 single point with band energies (12 atoms, 81 k-points, bands at 8 k-points, spin-polarised): 7.2 min on 32 vCPUs (AMD EPYC).", "Together these used 5.0 vCPU-hours."]}}